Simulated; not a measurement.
{"material": "amorphous In₇₇Zn₂₃ oxide", "family": "amorphous oxide semiconductors", "design": {"base": "In", "second": "Zn", "second_percent": 23, "third": null, "third_percent": 0, "fourth": null, "fourth_percent": 0}, "nominal_atomic_percent": {"In": 32.29, "O": 58.07, "Zn": 9.64}, "method": "One cell of this glass, which learned potentials quenched from the melt and DFT then relaxed. One cell's values scatter about the glass's. Springs kept the hot anions from pairing. So fast a quench leaves more disorder than a real glass has, and the composition may really crystallise or unmix. VASP then calculated the cells in r²SCAN+rVV10 at one k-point, without spin. A cell counts as relaxed if no force is over 0.15 eV/Å. A learned potential proposes how the ions follow a strain or a field, and directions in which it slides are pinned. That can leave one cell's modulus a fifth too high. The moduli are Voigt's averages, an upper bound. Neighbours are counted within 1.32 times the cation's usual distance to its three nearest anions, and their means are over the cations. The mean bond length averages each kind of bond's median. The formation energy is from the elements' crystals and molecules, whose runs had their own cutoff and k-meshes, with no correction. The electrons' responses are plain r²SCAN's. ε∞ is from our DFT code, by perturbation theory on a 3×3×3 mesh, with the cells as VASP had relaxed them. The ions' part of κ is VASP's, with Born charges from a finite field at one k-point. The spectrum is VASP's, of independent electrons on a 3×3×3 mesh, with the empty bands raised by HSE06's shift. Tauc's line is fitted where α is 30,000 to 200,000 per cm, and no gap is given where it ends well below the cells' lowest transitions. The index is at 633 nm, from our DFT code's ε∞, with that spectrum's dispersion.", "check_against_measurements": {"summary": "Against measurements on dense films and bulk glasses of oxides and oxynitrides, this method's mean error, and its root-mean-square error in a change, were: density 1% low and 5% (45 cases); Young's modulus 18% low and 21% (29 cases); index 1% high and 3% (34 cases); dielectric constant κ 3% low and 37% (76 cases); Tauc gap 13% low and 23% (31 cases, and 1 with no value). Over amorphous materials of all sorts, they were 1% high and 2% for 50 bond lengths, and 1% high and 13% for 53 coordination numbers. No formation energy or thermal conductivity was compared. Those cases had ε∞ from VASP's finite field at one k-point, so the index and κ with our DFT code's ε∞ haven't been compared with measurements.", "properties": {"density": {"bar": "met", "least_change_taken_as_resolved": "12%"}, "Young's modulus": {"bar": "missed, with an error in a change of 21% (23% among films), against a bar of 11% and 64% for predicting no change", "least_change_taken_as_resolved": "26%"}, "refractive index": {"bar": "missed, with an error in a change of 4.1% among films, against a bar of 3.5% and 19% for predicting no change", "least_change_taken_as_resolved": "7%"}, "dielectric constant κ": {"bar": "missed, with an error in a change of 37% (45% among films), against a bar of 15% and 90% for predicting no change", "least_change_taken_as_resolved": "57%"}, "mean bond length": {"bar": "missed, with an error in a change of 2.7% among films, against a bar of 2% and 22% for predicting no change", "least_change_taken_as_resolved": "4%"}, "mean coordination number": {"bar": "missed, with an error in a change of 13% (15% among films), against a bar of 10% and 69% for predicting no change", "least_change_taken_as_resolved": "17%"}}}, "atoms_in_the_cell": {"In": 32, "O": 57, "Zn": 9}, "density_g_per_cm3": 6.589, "youngs_modulus_gpa": 103.925, "mean_coordination": 5.22, "mean_bond_length_angstrom": 2.133, "formation_energy_ev_per_atom": -1.727, "static_dielectric_constant": 15.47, "refractive_index": 2.205, "bulk_modulus_gpa": 106.244, "shear_modulus_gpa": 38.866, "electronic_dielectric_constant": 4.501, "hse06_gap_between_levels_at_gamma_ev": 2.076, "failures": [], "structure_from_the_learned_potential": {"cubic_cell_side_angstrom": 10.935, "positions_angstrom": {"In": [[10.381, 9.319, 5.526], [8.812, 8.712, 8.45], [4.951, 5.05, 7.605], [10.708, 6.466, 3.121], [6.31, 6.924, 9.946], [4.011, 1.575, 8.262], [10.528, 0.445, 2.409], [6.901, 5.446, 2.331], [3.659, 7.024, 1.362], [10.397, 1.339, 7.382], [1.112, 9.255, 8.252], [5.547, 10.272, 10.465], [7.984, 3.431, 7.954], [7.433, 2.533, 4.637], [9.489, 3.203, 2.077], [6.453, 3.013, 10.663], [1.85, 1.321, 4.746], [10.238, 5.968, 8.127], [4.235, 1.914, 2.275], [9.04, 5.637, 10.844], [7.069, 9.537, 5.085], [1.162, 1.823, 10.73], [4.601, 7.944, 6.323], [1.705, 4.096, 2.675], [8.943, 0.308, 10.458], [6.999, 0.364, 7.829], [3.589, 3.994, 10.4], [7.627, 5.841, 5.313], [8.409, 8.428, 2.28], [10.354, 3.87, 5.295], [1.765, 6.48, 5.918], [7.206, 0.405, 2.235]], "O": [[3.003, 8.807, 2.233], [8.912, 10.259, 1.378], [6.511, 9.468, 2.864], [1.742, 3.727, 0.536], [4.885, 8.22, 10.787], [8.924, 2.516, 6.278], [2.085, 8.928, 10.089], [10.537, 7.991, 7.357], [1.121, 5.257, 7.436], [8.197, 6.84, 9.026], [4.875, 3.428, 1.027], [5.026, 10.676, 8.471], [8.392, 9.919, 6.82], [10.307, 9.733, 9.625], [10.06, 1.807, 0.589], [7.572, 6.923, 0.831], [3.509, 3.737, 8.248], [10.364, 5.056, 1.521], [4.99, 6.198, 2.644], [8.857, 4.016, 3.898], [3.293, 1.781, 10.201], [1.139, 0.082, 0.977], [0.772, 2.522, 6.075], [10.804, 6.699, 10.147], [8.484, 6.619, 3.404], [7.809, 4.08, 0.961], [6.644, 7.59, 5.815], [5.973, 1.62, 3.375], [0.521, 10.605, 6.804], [0.834, 2.094, 8.733], [3.03, 6.059, 10.473], [9.335, 4.332, 9.209], [3.375, 1.417, 6.317], [6.198, 2.316, 8.623], [6.946, 1.034, 0.243], [0.841, 5.124, 4.397], [3.416, 0.519, 3.619], [6.371, 4.474, 4.147], [7.418, 9.848, 9.559], [4.989, 7.075, 8.23], [6.612, 0.8, 5.792], [10.691, 8.243, 1.929], [4.869, 9.587, 5.105], [8.736, 1.356, 8.657], [2.605, 8.047, 7.265], [9.387, 5.442, 6.305], [5.734, 4.874, 9.737], [1.84, 6.139, 2.081], [0.721, 7.813, 4.633], [8.746, 1.455, 3.163], [0.502, 2.417, 3.144], [3.873, 5.941, 5.751], [4.491, 10.899, 1.203], [0.624, 10.572, 4.039], [6.702, 4.505, 6.751], [8.909, 9.411, 4.126], [3.367, 3.376, 3.626]], "Zn": [[1.135, 5.656, 0.243], [2.769, 10.1, 0.683], [0.205, 8.565, 0.069], [3.365, 7.608, 9.27], [1.675, 3.438, 7.617], [4.508, 9.745, 3.075], [1.347, 8.974, 3.138], [4.746, 0.691, 5.195], [4.461, 4.926, 4.104]]}}, "structure_relaxed_by_dft": {"cubic_cell_side_angstrom": 10.925, "positions_angstrom": {"In": [[10.378, 9.309, 5.518], [8.815, 8.709, 8.438], [4.941, 5.04, 7.593], [10.707, 6.47, 3.117], [6.307, 6.924, 9.93], [3.989, 1.556, 8.259], [10.5, 0.424, 2.414], [6.886, 5.438, 2.325], [3.652, 7.024, 1.353], [10.383, 1.326, 7.367], [1.126, 9.266, 8.243], [5.54, 10.256, 10.452], [7.976, 3.429, 7.947], [7.417, 2.538, 4.633], [9.485, 3.199, 2.08], [6.453, 3.012, 10.654], [1.837, 1.3, 4.758], [10.228, 5.97, 8.124], [4.22, 1.914, 2.274], [9.035, 5.634, 10.841], [7.069, 9.537, 5.077], [1.15, 1.812, 10.726], [4.604, 7.952, 6.335], [1.7, 4.095, 2.675], [8.935, 0.313, 10.445], [6.987, 0.367, 7.818], [3.585, 3.987, 10.395], [7.617, 5.839, 5.309], [8.397, 8.418, 2.279], [10.346, 3.867, 5.292], [1.764, 6.476, 5.914], [7.184, 0.403, 2.228]], "O": [[3.006, 8.798, 2.232], [8.893, 10.244, 1.367], [6.505, 9.451, 2.863], [1.739, 3.718, 0.534], [4.882, 8.212, 10.784], [8.91, 2.512, 6.267], [2.09, 8.927, 10.083], [10.546, 7.986, 7.349], [1.116, 5.25, 7.429], [8.195, 6.836, 9.01], [4.874, 3.421, 1.025], [5.013, 10.648, 8.459], [8.41, 9.924, 6.807], [10.31, 9.744, 9.606], [10.047, 1.806, 0.586], [7.565, 6.919, 0.826], [3.506, 3.72, 8.246], [10.357, 5.054, 1.523], [4.981, 6.195, 2.631], [8.846, 4.02, 3.895], [3.282, 1.757, 10.202], [1.124, 0.07, 0.987], [0.769, 2.517, 6.075], [10.794, 6.702, 10.138], [8.481, 6.614, 3.402], [7.805, 4.074, 0.963], [6.652, 7.595, 5.823], [5.958, 1.625, 3.375], [0.544, 10.602, 6.782], [0.834, 2.065, 8.728], [3.032, 6.048, 10.456], [9.328, 4.33, 9.205], [3.368, 1.396, 6.313], [6.182, 2.305, 8.617], [6.942, 1.036, 0.237], [0.842, 5.12, 4.399], [3.398, 0.517, 3.615], [6.357, 4.473, 4.141], [7.411, 9.832, 9.547], [4.996, 7.068, 8.22], [6.613, 0.798, 5.784], [10.68, 8.246, 1.928], [4.867, 9.578, 5.102], [8.726, 1.359, 8.645], [2.606, 8.049, 7.261], [9.374, 5.434, 6.309], [5.737, 4.868, 9.727], [1.843, 6.136, 2.076], [0.727, 7.808, 4.628], [8.729, 1.449, 3.162], [0.495, 2.412, 3.145], [3.868, 5.949, 5.748], [4.502, 10.893, 1.206], [0.618, 10.562, 4.042], [6.693, 4.496, 6.74], [8.908, 9.407, 4.115], [3.364, 3.376, 3.621]], "Zn": [[1.135, 5.653, 0.236], [2.77, 10.105, 0.689], [0.219, 8.575, 0.073], [3.359, 7.593, 9.252], [1.672, 3.43, 7.615], [4.503, 9.735, 3.078], [1.353, 8.974, 3.131], [4.745, 0.695, 5.176], [4.447, 4.931, 4.105]]}}, "run_times": ["melt and quench on the learned potential PET-MAD-S 1.6, 4 runs (98 to 100 atoms): 2,101 to 3,809 s each on 16 vCPUs (AMD EPYC, Intel Xeon).", "r²SCAN response to a field in our DFT code, 4 runs (98 to 100 atoms): 29 to 35 s each on one H100."]}